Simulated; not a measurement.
{"formula": "ZnIn2S4", "space_group": "Fd-3m", "property": "Seebeck coefficient against doping and temperature", "of": {"carriers": "holes"}, "method": {"name": "Boltzmann equation at a constant relaxation time, on HSE06's bands with spin–orbit coupling, as our own script fitted them to its levels and r²SCAN's", "program": "The DFT code and BoltzTraP2 26.3.1"}, "notes": ["BoltzTraP2 interpolated the bands from 167 k-points that symmetry leaves distinct, and misses further points near the edges by about 2 meV.", "Each mass is that of one parabolic band with as many holes and the same conductivity or Seebeck coefficient.", "While one sign of carrier conducts, the coefficient depends on how the relaxation time changes with energy, and not on its length. The second set of values has scattering in proportion to the density of states, which in doped crystals missed measurements by more, nearly always falling short, and sometimes had the wrong sign.", "Doping only moves the Fermi level in the static crystal's bands, which is crude at 10²¹ per cm³. Phonon drag and polarons are left out, and whether the crystal can be so doped or so heated isn't calculated.", "The remaining notes are on the crystal's structure and ground state.", "The gap in r²SCAN is typically 20 to 30% too narrow, by our tests."], "caution": "Some of these results are doubtful; see the notes after them.", "values": {"net_doping_per_cm3": [1e+18, 1e+19, 1e+20, 1e+21], "seebeck_coefficient_microvolt_per_K": {"300 K": [742, 543, 345, 150], "600 K": [802, 604, 405, 208], "900 K": [836, 637, 439, 241]}, "seebeck_coefficient_with_scattering_by_density_of_states_microvolt_per_K": {"300 K": [719, 521, 324, 140], "600 K": [806, 608, 410, 218], "900 K": [848, 650, 452, 256]}, "conductivity_over_relaxation_time_1e18_per_ohm_m_s": {"300 K": [0.019, 0.19, 1.9, 16], "600 K": [0.014, 0.14, 1.4, 13], "900 K": [0.012, 0.12, 1.2, 11]}, "fermi_level_below_the_valence_band_top_eV": {"300 K": [-0.17, -0.11, -0.05, 0.02], "600 K": [-0.39, -0.27, -0.15, -0.02], "900 K": [-0.62, -0.44, -0.26, -0.07]}, "conductivity_mass_in_electron_masses": {"300 K": [1.5, 1.5, 1.5, 1.7], "600 K": [2.0, 2.0, 2.0, 2.2], "900 K": [2.4, 2.4, 2.4, 2.5]}, "seebeck_mass_in_electron_masses": {"300 K": [6.8, 6.8, 6.8, 6.1], "600 K": [5.5, 5.5, 5.4, 5.2], "900 K": [4.7, 4.7, 4.7, 4.5]}, "highest_power_factor_over_relaxation_time_1e10_W_per_m_K2_s": {"300 K": 39, "600 K": 56, "900 K": 66}, "doping_at_that_power_factor_per_cm3": {"300 K": 7e+20, "600 K": 1e+21, "900 K": 1e+21}, "seebeck_coefficient_at_that_power_factor_microvolt_per_K": {"300 K": 185, "600 K": 208, "900 K": 241}, "gap_of_these_bands_eV": 2.37}, "structure": {"origin_choice": 2, "cell": {"a": 10.641}, "sites": [["Zn", "8a", 0.125, 0.125, 0.125], ["In", "16d", 0.5, 0.5, 0.5], ["S", "32e", 0.254, 0.254, 0.254]], "relaxed_in": "r²SCAN", "starting_structure": "a calculated one from the Materials Project"}, "ground_state": {"method": "r²SCAN", "program": "dft", "energy_above_hull_meV_per_atom": 0, "magnetic_order": "none"}, "notes_on_the_results": {"notes": ["The bands are r²SCAN's, corrected by a fit to HSE06's own levels at 33 k-points. Near the edges the fit misses a point that is left out of it by about 5 meV, on average.", "The bands have a gap of 2.37 eV, against a gap of 1.87 eV in r²SCAN with spin–orbit coupling.", "Within 0.3 eV of their top, the valence bands have maxima at a point near k = (0.53, 0.53, 0.03) (12 valleys), at L (4 valleys, 0.07 eV lower), at Γ (one valley, 0.09 eV lower) and at Γ (one valley, 0.15 eV lower). Here k is in the reciprocal axes of the conventional cell. Valleys with a barrier of under 15 meV between them count as one.", "The highest power factor is sought among the dopings of 10¹⁷ to 10²¹ per cm³ that give the coefficient the carriers' own sign, and leave the Fermi level within 0.5 eV of the gap. At 600 and 900 K it is still rising at one of those limits."], "on_the_method": {"known_error": "In our only tests with gaps over 1 eV in r²SCAN, on three oxides and TiCoSb, whose gaps reach 2.2 eV, it fell short of all 14 measured coefficients, typically by a third."}}, "run_times": {"this_property": ["r²SCAN+SOC single point with band energies, 5 runs (14 atoms, 3×3×3 k-mesh): from 7 s (bands at 7 k-points) to 48 s (bands at 107 k-points) on 16 vCPUs (AMD EPYC), summing to 1.7 min.", "r²SCAN+SOC single point with band energies (14 atoms, 3×3×3 k-mesh, bands at 3 k-points): 19 s on 4 vCPUs (AMD EPYC).", "Gaussian-process model of a hybrid's correction to the bands, 3 runs: 1 to 2 s each on 4 vCPUs (Intel Xeon), summing to 4 s.", "HSE06+SOC single point with band energies, 2 runs (14 atoms, 16 k-points, light settings): 3.0 min (bands at 12 k-points) and 3.4 min (bands at 18 k-points) on 16 vCPUs (AMD EPYC).", "BoltzTraP2, band interpolation and Boltzmann transport (14 atoms, 16 bands, 167 irreducible k-points): 6 s on 4 vCPUs (Intel Xeon).", "BoltzTraP2, band interpolation and search for valleys (14 atoms, 16 bands, 167 irreducible k-points): 8 s on 4 vCPUs (Intel Xeon).", "Together these used 2.2 vCPU-hours."]}}